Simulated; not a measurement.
{"formula": "Fr2TlLaCl6", "space_group": "Fm-3m", "property": "band gap", "method": {"name": "HSE06, without phonons or spin–orbit coupling, but for the values that name the coupling", "program": "dft"}, "notes": ["The change that spin–orbit coupling makes to the gap is from HSE06 made self-consistent with it.", "In our tests on five halides of Tl or Pb, HSE06's gap with the coupling was 0.4 to 1.0 eV narrower than the measured one.", "The remaining notes are on the crystal's structure and ground state.", "Nearly all the compounds of Fr from which the hull is built are copies of like elements' compounds, so a missing competing phase is likelier than usual."], "values": {"band_gap_eV": 4.65, "gap_type": "indirect", "valence_top_at": "L", "conduction_bottom_at": "Γ", "least_direct_gap_eV": 4.88, "least_direct_gap_at": "L", "band_gap_with_spin_orbit_eV": 4.63, "gap_type_with_spin_orbit": "direct, or nearly so", "least_direct_gap_with_spin_orbit_eV": 4.63}, "structure": {"cell": {"a": 11.544}, "sites": [["Fr", "8c", 0.25, 0.25, 0.25], ["Tl", "4a", 0, 0, 0], ["La", "4b", 0.5, 0.5, 0.5], ["Cl", "24e", 0.2613, 0, 0]], "relaxed_in": "r²SCAN+rVV10", "starting_structure": "a guess, made by putting other elements into a known structure and scaling its cell"}, "ground_state": {"method": "r²SCAN+rVV10", "program": "dft", "energy_above_hull_meV_per_atom": 58, "band_gap_eV": 4.13, "band_gap_with_spin_orbit_eV": 4.02, "magnetic_order": "none"}, "notes_on_the_results": {"on_the_method": {"known_error": "In our tests on ten ionic halides to which it gave 4 to 6 eV, HSE06 was 1.1 to 2.6 eV narrower than the measured band gap."}}, "run_times": {"this_property": ["HSE06 single point with band energies (10 atoms, 16 k-points, bands at 2 k-points): 22 s on 16 vCPUs (Intel Xeon).", "HSE06 single point (10 atoms, 2×2×2 k-mesh): 9 s on 16 vCPUs (Intel Xeon).", "HSE06+SOC single point (10 atoms, 2×2×2 k-mesh): 1.8 min on 32 vCPUs (Intel Xeon).", "Together these used 66 vCPU-minutes."]}}